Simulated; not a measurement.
{"formula": "KTlIn2Cl8", "space_group": "I-4", "property": "effective masses", "method": {"name": "r²SCAN+rVV10 without spin–orbit coupling or phonons, as the bare bands' conductivity masses, averaged over each edge's carriers at 300 K", "program": "The DFT code and BoltzTraP2 26.3.1", "known_error": "We have no test on bands as narrow as its holes', whose masses depend strongly on the functional, and whose real carriers often hop as small polarons, while in our tests the electrons' masses of 12 semiconductors were 8% off HSE06's."}, "notes": ["A carrier's mass is the harmonic mean over directions.", "The distance to the next band is the least at one k-point, among the states within 0.1 eV of the edge.", "Spin–orbit coupling on its heavy atoms can change the masses markedly.", "Coordinates of k are in the reciprocal axes of the conventional cell.", "The remaining notes are on the crystal's structure and ground state.", "Without spin–orbit coupling, the gap in r²SCAN+rVV10 of a halide of Tl or Pb is typically about 10% too narrow."], "structure": {"cell": {"a": 6.866, "c": 15.023}, "sites": [["K", "2a", 0, 0, 0], ["Tl", "2c", 0, 0.5, 0.25], ["In", "2b", 0, 0, 0.5], ["In", "2d", 0, 0.5, 0.75], ["Cl", "8g", 0.1607, 0.2584, 0.8374], ["Cl", "8g", 0.1652, 0.7584, 0.4144]], "relaxed_in": "r²SCAN+rVV10", "starting_structure": "a calculated one from the Alexandria database"}, "values": {"electron_mass_mₑ": 2.1, "electron_masses_by_direction_mₑ": {"in the ab plane": 1.6, "along c": 4.9}, "electron_density_of_states_mass_mₑ": 5.6, "effective_density_of_conduction_states_at_300_K_per_cm3": 3.3e+20, "conduction_bottom_at": "near k = (0.34, 0.26, 1)", "distance_to_the_next_conduction_band_eV": 0.29, "hole_mass_mₑ": 4.5, "hole_masses_by_direction_mₑ": {"in the ab plane": 3.5, "along c": 12}, "hole_density_of_states_mass_mₑ": 8.1, "effective_density_of_valence_states_at_300_K_per_cm3": 5.8e+20, "valence_top_at": "near k = (0.5, 0.11, 0.08)", "distance_to_the_next_valence_band_eV": 0.49}, "ground_state": {"method": "r²SCAN+rVV10", "program": "dft", "energy_above_hull_meV_per_atom": 29, "magnetic_order": "none"}, "run_times": {"this_property": ["r²SCAN+rVV10 single point with band energies, 2 runs (12 atoms, 32 k-points): 12 s (bands at 2 k-points) and 30 s (bands at 26 k-points) on 4 vCPUs (Intel Xeon).", "r²SCAN+rVV10 single point with band energies, 4 runs (12 atoms, 32 k-points): from 25 s (bands at 320 k-points) to 53 s (bands at 182 k-points) on 16 vCPUs (Intel Xeon), summing to 2.4 min.", "BoltzTraP2, band interpolation and Boltzmann transport (12 atoms, 3 bands, 429 irreducible k-points): 3 s on 4 vCPUs (AMD EPYC).", "Together these used 41 vCPU-minutes."]}}